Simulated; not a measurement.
{"formula": "CeAc2UO8", "space_group": "P2/m", "property": "relaxed structure and formation energy", "method": {"name": "r²SCAN", "program": "dft", "known_error": "On compounds of Pa to Cm in our tests, with or without rVV10, it missed over 50 measured formation enthalpies by 0.07 to 0.08 eV per atom and 147 volumes by 2.2% on average."}, "notes": ["A learned potential took the relaxation's first steps, and DFT finished it. No distortion of lower symmetry was looked for, except any that an order of spins or orbitals brings, so the crystal may be unstable against one.", "The values with spin–orbit coupling rest on a further run, with no atom moved. All the others leave it out. With Pa to Cm we haven't tested the coupling's effect on the formation energy against measurement, and it can differ much between functionals and between programs.", "The hull is built from a list of measured and predicted phases of these elements, in the same method. Most of those were relaxed by a learned potential and then loosely by DFT, which in a few left the potential's cell as it was.", "In our tests the cohesive energies of Th to Cm missed by up to 1 eV per atom.", "A label such as O1 counts that element's sites, in the structure's order.", "The formation energy is relative to fcc Ce, fcc Ac, α-U and O₂ molecules.", "Our list of phases has no other structure of this formula, so none was compared.", "Actinium and uranium have no stable isotopes, so this crystal is radioactive.", "Where empty 5f levels set the gap, that in r²SCAN can be far narrower than a hybrid functional's, and we haven't tested it against measurement.", "With spin–orbit coupling a gap in r²SCAN is usually too narrow, so it needn't be nearer the real one than the gap without."], "values": {"formation_energy_eV_per_atom": -3.605, "energy_above_hull_meV_per_atom": 39, "cohesive_energy_eV_per_atom": 6.87, "band_gap_eV": 1.81, "gap_is_direct": false, "least_direct_gap_eV": 1.97, "density_g_per_cm3": 8.86, "volume_Å3_per_atom": 15.0, "magnetic_order": "none", "formation_energy_with_spin_orbit_eV_per_atom": -3.622, "band_gap_with_spin_orbit_eV": 1.69, "least_direct_gap_with_spin_orbit_eV": 1.82, "dimensions_of_bonding": 3, "is_polar": false, "nearest_neighbours_Å": {"U–O": 2.07, "Ce–O": 2.18, "Ac–O": 2.5}, "neighbours": {"Ce": "8 O (2 at 2.18, 4 at 2.49 and 2 at 2.64 Å, the nearest two 180° apart) [CeO₈ cube]", "Ac": "8 O at 2.50 to 2.59 Å [AcO₈ cube]", "U": "8 O (2 at 2.07, 4 at 2.19 and 2 at 2.64 Å) [distorted UO₈ cube]", "O1": "2 Ce at 2.18 and 2.64 Å and 2 Ac at 2.50 Å", "O2": "2 U at 2.07 and 2.64 Å and 2 Ac at 2.55 Å", "O3": "1 U at 2.19 Å, 1 Ce at 2.49 Å and 2 Ac at 2.56 and 2.59 Å"}, "shortest_distances_of_other_pairs_Å": {"Ac–Ac": 3.87, "Ac–U": 3.89, "Ce–U": 3.9, "Ce–Ac": 3.91}, "lowest_mixture_of_other_formulas": [{"formula": "Ac2UO6", "space_group": "Immm", "share_of_atoms": 0.75, "formation_energy_eV_per_atom": -3.62, "structure_is_by_analogy": true}, {"formula": "CeO2", "space_group": "Fm-3m", "share_of_atoms": 0.25, "formation_energy_eV_per_atom": -3.718, "structure_is_from": "the Materials Project"}], "energy_above_that_mixture_meV_per_atom": 39}, "structure": {"cell": {"a": 4.013, "b": 7.806, "c": 5.765, "beta": 94.57}, "sites": [["Ce", "1a", 0, 0, 0], ["Ac", "2l", 0.5, 0.2523, 0.5], ["U", "1b", 0, 0.5, 0], ["O", "2m", 0.4569, 0, 0.231], ["O", "2n", 0.4404, 0.5, 0.2116], ["O", "4o", 0.0369, 0.2731, 0.7795]], "relaxed_in": "r²SCAN", "before_relaxation": {"source": "a calculated one from the Alexandria database", "space_group": "P2/m", "cell": {"a": 4.054, "b": 7.837, "c": 5.772, "beta": 94.74}, "sites": [["Ce", "1a", 0, 0, 0], ["Ac", "2l", 0.5, 0.2522, 0.5], ["U", "1b", 0, 0.5, 0], ["O", "2m", 0.4535, 0, 0.2324], ["O", "2n", 0.4387, 0.5, 0.2132], ["O", "4o", 0.0382, 0.273, 0.7786]]}}, "notes_on_the_results": {"notes": ["Through its 8 O, Ce shares edges with 2 Ce, 8 Ac and 2 U. Through its 8 O, Ac shares edges with 4 Ce, 4 Ac and 4 U. Through its 8 O, U shares edges with 2 Ce, 8 Ac and 2 U.", "No moments survive from a start with parallel spins.", "The band gap is indirect, from Γ to the zone-boundary point k = (0.5, 0, −0.5). The least direct gap lies at Γ. Here k is in the reciprocal axes of the conventional cell."]}, "run_times": {"relaxation_and_ground_state": ["The learned potential PET-OMat, first guess at the structure, which DFT may not use (12 atoms): 11 s on 4 vCPUs (AMD EPYC).", "r²SCAN single point, 3 runs (12 atoms): from 18 s (36 k-points) to 59 s (48 k-points, spin-polarised) on 4 vCPUs (Intel Xeon), summing to 2.2 min.", "r²SCAN relaxation (12 atoms, 48 k-points, 9 steps): 2.1 min on 4 vCPUs (Intel Xeon).", "r²SCAN single point with band energies (12 atoms, 48 k-points, bands at 125 k-points): 14 s on 16 vCPUs (Intel Xeon).", "r²SCAN single point with band energies, 2 runs (12 atoms, 48 k-points): 17 s (bands at 15 k-points) and 26 s (bands at 36 k-points) on 4 vCPUs (Intel Xeon).", "r²SCAN+SOC single point with band energies, 2 runs (12 atoms, 36 k-points): 37 s (bands at 14 k-points) and 3.5 min (with a search for the band edges over many further k-points) on 16 vCPUs (Intel Xeon).", "Together these used 91 vCPU-minutes."]}}